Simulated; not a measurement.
{"material": "amorphous Ge₂₆Ag₇Se₄₅Te₂₂", "nominal_atomic_percent": {"Ag": 7.0, "Ge": 26.0, "Se": 45.0, "Te": 22.0}, "how_its_cells_were_made": "The learned potential PET-MAD-S 1.6 cooled 6 melts of about 100 atoms (starting temperature 1000 to 1100 K) at 7.5 to 8.3 K/ps, under 1 GPa and with its pressure corrected to DFT's, to 45% of their starting temperature, and then to 300 K in a few ps. VASP, in r²SCAN+rVV10 without spin, then relaxed each glass's atoms and volume at 0 K. The melts were cooled under a load, which was chosen to bring six trial glasses near their measured densities. So fast a quench leaves more disorder than a real glass has, and the composition may really crystallise or unmix.", "cell": "Number 6 of 6. One cell's values scatter about the glass's.", "atoms_in_the_cell": {"Ag": 8, "Ge": 26, "Se": 45, "Te": 22}, "structure": {"method": "A learned potential's quench, last relaxed in r²SCAN+rVV10 by our DFT code.", "cubic_cell_side_angstrom": 14.51, "positions_angstrom": {"Ag": [[11.48, 9.16, 11.57], [6.26, 5.22, 11.37], [8.38, 11.2, 5.57], [2.02, 8.2, 7.93], [0.96, 1.72, 9.01], [3.84, 3.39, 5.26], [8.88, 11.77, 13.72], [0.45, 9.96, 5.53]], "Ge": [[13.5, 12.78, 11.0], [0.5, 6.1, 0.39], [10.75, 1.99, 5.06], [9.57, 13.07, 4.3], [6.67, 2.03, 2.65], [3.33, 0.82, 3.11], [11.89, 4.6, 2.37], [6.55, 11.61, 11.4], [4.3, 12.55, 8.64], [2.62, 4.48, 8.88], [4.63, 1.72, 10.83], [9.51, 7.86, 6.19], [12.67, 7.76, 7.62], [11.85, 12.28, 1.34], [2.04, 8.89, 0.24], [12.98, 3.48, 13.51], [8.06, 5.32, 1.48], [13.31, 14.37, 12.92], [5.9, 8.34, 9.74], [2.9, 11.93, 0.45], [11.64, 9.82, 6.7], [6.42, 7.8, 3.77], [12.04, 13.09, 4.75], [11.41, 14.4, 8.19], [4.81, 10.42, 5.75], [6.94, 2.28, 13.55]], "Se": [[0.23, 9.77, 9.3], [0.72, 0.14, 14.32], [5.98, 12.13, 6.98], [0.74, 11.16, 11.18], [11.47, 5.35, 10.62], [4.75, 1.43, 13.16], [0.77, 4.1, 13.73], [9.67, 11.9, 2.18], [6.46, 12.62, 13.45], [12.94, 1.93, 11.71], [10.86, 6.24, 7.35], [11.58, 5.37, 13.0], [7.78, 6.55, 5.29], [12.66, 10.35, 0.26], [11.47, 11.61, 10.55], [9.97, 0.76, 3.25], [7.84, 3.95, 3.39], [10.29, 6.18, 1.51], [8.4, 1.97, 11.74], [3.96, 10.04, 13.94], [11.33, 14.0, 14.2], [6.94, 7.48, 1.5], [0.55, 4.12, 7.84], [4.45, 2.82, 2.34], [6.69, 4.63, 14.07], [9.13, 2.02, 6.79], [13.47, 13.12, 2.85], [2.63, 3.04, 10.82], [2.64, 6.79, 1.21], [10.89, 8.98, 4.58], [11.52, 4.21, 4.7], [2.19, 6.52, 10.07], [13.78, 6.08, 2.45], [2.15, 13.24, 13.06], [6.46, 10.21, 3.97], [0.24, 7.99, 13.44], [12.62, 0.66, 5.95], [7.81, 1.04, 0.79], [4.36, 11.12, 10.52], [13.77, 14.22, 9.14], [3.61, 0.21, 9.29], [3.93, 0.56, 5.44], [13.08, 11.68, 6.5], [1.13, 1.56, 2.82], [1.18, 10.67, 1.58]], "Te": [[13.29, 7.63, 10.17], [3.96, 7.19, 4.34], [9.83, 13.53, 11.36], [4.54, 13.22, 2.03], [1.36, 0.64, 6.33], [7.89, 12.95, 9.53], [9.23, 9.91, 7.83], [10.79, 2.47, 8.68], [4.24, 7.1, 11.5], [2.58, 11.58, 4.9], [4.6, 8.06, 6.94], [7.25, 9.11, 11.95], [6.74, 2.93, 9.89], [12.04, 2.36, 1.14], [4.86, 4.43, 7.59], [6.64, 0.21, 4.42], [1.96, 12.11, 7.56], [9.42, 7.21, 11.02], [1.03, 3.12, 5.08], [0.17, 7.35, 6.06], [7.68, 6.37, 9.01], [10.33, 9.49, 14.03]]}}, "density": {"method": "The volume that VASP's r²SCAN+rVV10 gave after the learned potential's quench.", "known_error": "It was about 4% under the measured density in 32 chalcogenide glasses and films.", "g_per_cm3": 4.95}, "thermal_conductivity": {"method": "Calculated by the harmonic theory of Allen and Feldman, in r²SCAN+rVV10 without spin, by our plane-wave PAW DFT code. That relaxed the cell's atoms again at its volume, to 0.003 eV/Å, and found its force constants by perturbation theory, at 420 eV and Γ. They were interpolated to 4×4×4 wavevectors, with the long-ranged forces of the Born charges. A mode's diffusivity sums its couplings to the others by the heat flux, and we gave that sum's delta function a Gaussian's standard deviation of 0.36 meV, which is four spacings of the lower half of the modes. The modes have Bose–Einstein statistics, and the structure is frozen at every temperature. Anharmonicity, the long free paths of sound waves, any electrons' heat and a film's interfaces are left out.", "known_error": "It usually reads low, and it failed its check on changes. For about 35 chalcogenide glasses and films at room temperature, it gave a median of about 0.75 of the measured value, and 0.6 to 1.15 for eight in ten. Most bulk selenides read about 0.7, as did Ge₂Sb₂Te₅, the best-measured film, while one laboratory's films and two Te-rich glasses mostly read high. It followed the changes among bulk Ge–Ga–Se glasses, but among like tellurides it did worse than assuming none. Other temperatures are unchecked, and many such glasses soften or crystallise below 600 K.", "at_300_k_w_per_m_k": 0.145, "along_x_y_and_z_at_300_k_w_per_m_k": [0.131, 0.164, 0.139], "by_temperature_w_per_m_k": {"100 K": 0.131, "150 K": 0.139, "200 K": 0.142, "250 K": 0.144, "300 K": 0.145, "400 K": 0.146, "500 K": 0.146, "600 K": 0.146}}, "dielectric_response": {"method": "Perturbation theory in r²SCAN+rVV10 by our DFT code, on one shifted k-point, with the ions' part from the harmonic modes at Γ. One soft mode can dominate that part in a cell.", "known_error": "These weren't checked against measurements, and defect levels in a quenched cell's gap can inflate them. In 99 chalcogenide cells the electronic constant was a median 6% above that of a method in VASP, and the static one 9%. In this cell, the program warned that the k-points may be too few for this response.", "electronic_dielectric_constant": 9.69, "static_dielectric_constant": 16.2, "mean_born_charges_e": {"Ag": 0.82, "Ge": 2.34, "Se": -1.37, "Te": -0.25}}, "run_times": ["r²SCAN+rVV10 relaxation, perturbation theory with a field and Allen–Feldman sums in our DFT code (101 atoms): 4,071 s on 16 vCPUs (AMD EPYC)."]}